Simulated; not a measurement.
{"title": "A matched pair for the selective deposition of Ru: RuCp₂, with no inhibitor, on TiC(100) and on SiO₂", "precursor": "RuCp₂ [bis(cyclopentadienyl)ruthenium]", "co-reactant": "H₂ [hydrogen]", "series": ["Selective deposition: RuCp₂ [bis(cyclopentadienyl)ruthenium], with no inhibitor, on two surfaces. The first is each member in turn, and the second is amorphous SiO₂ with 4.1 OH per nm²", "Selective deposition: each precursor, with no inhibitor, on two surfaces. The first is bare TiC(100), and the second is amorphous SiO₂ with 4.1 OH per nm²"], "method": "Plane-wave PAW DFT, on periodic slabs. Learned potentials quenched any glass and proposed the poses and paths, and r²SCAN+rVV10 refined the lowest, so it gives the structures, bond lengths and charges. The other functionals' energies are single points on those structures, with hybrids only where the slab has a gap. A lower pose or path may exist, and only a few sorts of first reaction were searched.", "known_errors": "Such calculations failed our test of whether they predict a measured selectivity. A kinetic rule, which we fixed beforehand, turned their energies into a call of growth on one surface, on the other, or with no selectivity. It was right for 22 of 50 published cases (44%), where always saying “no selectivity” is right for 25. Of the 25 selective cases it got 6 and had 3 backwards, and it called 9 of the other 25 selective. Where all the functionals agreed it was right for 19 of 38. On 24 further cases it got 11, as does that same guess. This tests the slabs, the energies and that rule together, and says nothing of any one energy's accuracy. The simpler comparisons of rates that are given here weren't tested themselves, and neither they nor the methods' agreement should be read as a forecast of whether or where a film grows. Each surface is one small, ideal patch, which is taken to stay as it is. A rate is that of the most reactive site that was found, however scarce, so a face with few such sites can seem as reactive as one with many. Steps, grain boundaries, dirt, later reactions, the precursor's decomposition in the gas and the growth of nuclei are left out, so a ratio of first steps' rates isn't a film's selectivity. This method's transition states missed our check against measurements: r²SCAN+rVV10 put 18 of 19, mostly of small molecules on silicon and metals, lower against the gas than experiments do, and was off by 0.38 eV on average (76% of their mean size, or 3.7 decades in a rate at 250 °C), and rev-vdW-DF2 by 0.30 eV (59%). A second check judged r²SCAN+rVV10's mean errors by pass marks that we fixed beforehand. Its measurements are mostly of small molecules, and its desorptions mostly of weakly bound ones, near 200 K. The 55 free-energy barriers to desorption from metals were 22% off, mostly too high, which passes, but is no better than guessing one value for all (rev-vdW-DF2 was 30% off, mostly too low, and misses). Without Au and Ag r²SCAN+rVV10's error is 32%, which would miss. The 31 on bare oxides and graphite were 18% off, which passes (rev-vdW-DF2 was 29% off, and misses). The 20 prefactors of desorption were 1.5 decades off, mostly too high, which only just passes, but is no better than guessing one value for all. The 16 free-energy barriers to a first reaction on metals were 26% off, mostly too low, which misses (rev-vdW-DF2 was 26% off, mostly too low, and misses). The 14 free-energy barriers to a layer's decomposition on metals were 51% off, mostly too high, which misses, and is no better than guessing one value for all (rev-vdW-DF2 was 50% off, and misses). The worst was four times too high, in a perfect layer that left its fragments no free site, and 3 more layers gave no value. The 10 chances that a precursor reacts at a collision were 4.2 decades off, too high in 8, which misses, and is no better than guessing one value for all (rev-vdW-DF2 was 4.0 decades off, too high in 8, and misses). About half of those references are our estimates from the dose that saturates a face, whereas the calculation is for its best site. The 12 chances that H₂ or CH₄ reacts at a collision with a metal were 1.6 decades off, too high in 12, which passes (rev-vdW-DF2 was 1.0 decades off, too high in 10, and passes). The 43 full layers' densities were 27% off, which misses. On metals the outcome was right for 42 of 43 molecules that react on heating, and 18 of 27 that leave whole, which misses. Another 5 of its slowest cases hadn't ended. No rate was checked for a precursor of Mo, Ru or Hf, on a native oxide, or for any precursor on a layer. The SiO₂ slab isn't in its lowest form. The values here count from the slab as it was prepared, unless they say otherwise.", "definitions": "Energies are electronic ones, in eV, with no zero-point term. A binding energy, a top and a reaction energy count from the surface and the molecule apart, and are negative where they lie lower. A reaction's top is its highest saddle, or what stands in for one, and its products may lie higher still. Its barrier is that top above the whole molecule's bound state, as it's given. No barrier was searched between that state and the gas or a path's start, so the desorption barrier is taken as the binding's size. A reaction's values are those of the site where its path was followed, and its product may lie lower at another. A table of the fastest reaction's rates takes each method's own fastest at each temperature. A star marks what is bound to the surface, and ·H a molecule or ligand that has taken up a hydrogen.", "rates": {"about": "Rates are by transition-state theory, from each named method's energies on r²SCAN+rVV10's structures, with a value for each temperature. The spread is the range of the methods' logarithms. rev-vdW-DF2 and optB88-vdW are close kin, so their agreement shows little. Gases are ideal, with their translation, rigid rotation, symmetry number and spin. Calculated vibrations are r²SCAN+rVV10's harmonic ones, of the whole molecule and of the surface's light atoms that it engages. A small imaginary one counts as real, and any under 50 cm⁻¹ is raised to that. Estimated vibrations come from a rule of ours, which turns a gas's rigid motions into soft vibrations and is fitted to calculated ones, so their prefactors are only typical ones. On 919 calculated states, most of them outside that fit, it misses the free energy's thermal part by 12% on average (about 13-fold in a rate at 280 °C), and by far more with bulky ligands, so it's shifted to match a like calculated state where there is one. Every site is taken to cover 0.2 nm², to match the calculated one, to ignore its neighbours and to trap each molecule that strikes it while it's empty. Desorption follows from that by detailed balance. “At once” marks a constant over kT/h, about 10¹³ s⁻¹, where this theory fails and no spread is given. A reaction's rate is how fast an unreacted site is converted for good, if that were its only reaction. A product can fall back until its by-product leaves, or until a further step uses it up, which is assumed to take a second. Only the time that a site spends unreacted is counted, so a rate can exceed that step's. The rate includes the wait for a molecule, so it can't exceed the collisions, and methods that all reach that limit may still differ on the barrier. Tunnelling, other conformers and a weakly bound molecule's free gliding are left out, so the spread isn't the whole error. These are single steps on an ideal face, and not rates of growth.", "celsius": [150, 250, 350], "pressures_Pa": {"precursor": 10, "co-reactant": 100}}, "surfaces": {"TiC(100)": {"is": "bare TiC(100)", "work_function_eV": {"r²SCAN+rVV10": 4.5}}, "SiO₂": {"is": "amorphous SiO₂ with 4.1 OH per nm²", "note": "This is one patch of 1.5 nm² of one glass, whose sites differ from each other and from other patches'. It has strained small rings, and hollows about 5 Å deep.", "slab's_band_edges_from_the_vacuum_eV": {"r²SCAN+rVV10": {"highest_filled": -8.15, "lowest_empty": -1.93}, "HSE06-D3(BJ)": {"highest_filled": -9.09, "lowest_empty": -1.75}}}}, "precursor_on_the_clean_surfaces": {"TiC(100)": {"cell": "1.21 nm², 104 atoms before the gas, 3×3 k-points and 510 eV", "whole_molecule": {"shortest_distances_Å": {"its C to the face's Ti": 3.15}, "bader_charge_of_the_bound_molecule_e": -0.01, "binding_energy_eV": {"r²SCAN+rVV10": -0.68, "rev-vdW-DF2": -0.58, "optB88-vdW": -0.7, "spread": "0.12 eV (18%)"}, "vibrations": "calculated", "desorption": {"log10_prefactor_per_second_at_250_C": 15.9, "log10_rate_constant_per_second": {"r²SCAN+rVV10": [9.0, 10.4, 11.2], "rev-vdW-DF2": [10.3, 11.4, 12.1], "optB88-vdW": [8.9, 10.2, 11.1], "spread": [1.2, 1.0]}}}, "fastest_reaction_by_r²SCAN+rVV10_at_250_C": {"equation": "RuCp₂ → C₁₀H₉Ru* + H*, by C–H scission", "doubts": ["Some of these results are doubtful; see the notes after them."], "sort": "scission of one of its C–H bonds", "lengths_at_its_top_Å": {"C–H, parting": 1.55}, "bader_charge_of_the_gas's_atoms_at_its_end_e": -0.28, "barrier_eV": {"r²SCAN+rVV10": 0.98, "rev-vdW-DF2": 0.97, "optB88-vdW": 0.99, "spread": "0.02 eV (2%)"}, "top_eV": {"r²SCAN+rVV10": 0.29, "rev-vdW-DF2": 0.39, "optB88-vdW": 0.29, "spread": "0.10 eV (34%)"}, "reaction_energy_eV": {"r²SCAN+rVV10": -1.48, "rev-vdW-DF2": -1.25, "optB88-vdW": -1.28, "spread": "0.23 eV (16%)"}, "vibrations": "calculated", "log10_prefactor_per_second_at_250_C": 12.2, "notes_on_the_results": {"doubts": ["Its reaction energy is that of a lower form of the product, to which no way was calculated."]}}, "log10_rate_of_the_fastest_reaction_per_site_per_second": {"r²SCAN+rVV10": [-2.5, -2.0, -1.7], "rev-vdW-DF2": [-2.9, -3.1], "optB88-vdW": [-2.5, -2.0, -2.8]}, "other_reactions": [{"equation": "RuCp₂ → Ru(C₅H₅)* + C₅H₅*", "doubts": ["Some of these results are doubtful; see the notes after them."], "r²SCAN+rVV10": {"top_eV": 1.49, "reaction_energy_eV": -0.54}, "notes_on_the_results": {"doubts": ["Another proposed path, which might be lower, came to nothing in DFT.", "Its reaction energy is that of a lower form of the product, to which no way was calculated."]}}]}}, "co_reactant_on_the_clean_surface": {"TiC(100)": {"cell": "1.21 nm², 104 atoms before the gas, 3×3 k-points and 510 eV", "whole_molecule": {"shortest_distances_Å": {"its H to the face's Ti": 2.24}, "bader_charge_of_the_bound_molecule_e": -0.02, "binding_energy_eV": {"r²SCAN+rVV10": -0.16, "rev-vdW-DF2": -0.13, "optB88-vdW": -0.13, "spread": "0.03 eV (19%)"}, "vibrations": "calculated", "desorption": {"log10_rate_constant_per_second": {"r²SCAN+rVV10": ["at once", "at once", "at once"], "rev-vdW-DF2": ["at once", "at once", "at once"], "optB88-vdW": ["at once", "at once", "at once"]}}}, "fastest_reaction_by_r²SCAN+rVV10_at_250_C": {"equation": "H₂ → H* + H*", "doubts": ["Some of these results are doubtful; see the notes after them."], "sort": "scission of its H–H bond", "lengths_at_its_top_Å": {"H–H, parting": 1.22}, "bader_charge_of_the_gas's_atoms_at_its_end_e": -0.03, "reaction_energy_eV": {"r²SCAN+rVV10": -1.02, "rev-vdW-DF2": -0.8, "optB88-vdW": -0.74, "spread": "0.28 eV (27%)"}, "vibrations": "calculated", "log10_prefactor_per_second_at_250_C": 11.7, "notes_on_the_results": {"doubts": ["Its reaction energy is that of a lower form of the product, to which no way was calculated."]}}}}, "co_reactant_on_what_the_precursor_leaves_at_250_C": {"SiO₂": {"the_fragment": "It's the product of O–H* + RuCp₂ → O–Ru(C₅H₅)* + CpH. The fragment is taken as given. An atom that is called the face's may be the fragment's.", "cell": "1.45 nm², 111 atoms before the gas, 1×1 k-points and 540 eV", "whole_molecule": {"shortest_distances_Å": {"its H to the face's Ru": 1.76}, "its_most_stretched_bond": "H–H, by 13%", "bader_charge_of_the_bound_molecule_e": -0.02, "binding_energy_eV": {"r²SCAN+rVV10": -0.39, "rev-vdW-DF2": -0.32, "optB88-vdW": -0.32, "HSE06-D3(BJ)": -0.38, "ωB97M-V": -0.4, "spread": "0.08 eV (21%)"}, "vibrations": "calculated", "desorption": {"log10_prefactor_per_second_at_250_C": 15.2, "log10_rate_constant_per_second": {"r²SCAN+rVV10": [11.8, 12.4, 12.9], "rev-vdW-DF2": [12.6, "at once", "at once"], "optB88-vdW": [12.6, "at once", "at once"], "HSE06-D3(BJ)": [11.9, 12.5, 13.0], "ωB97M-V": [11.7, 12.3, 12.8], "spread": [0.9, null, null]}}}, "fastest_reaction_by_r²SCAN+rVV10_at_250_C": {"equation": "Ru(C₅H₅)* + H₂ → RuH* + CpH", "doubts": ["Some of these results are doubtful; see the notes after them."], "sort": "transfer of its hydrogen to the fragment's C₅H₅", "lengths_at_its_top_Å": {"H–H, parting": 3.1, "H–C, forming": 1.1, "Ru–H, forming": 1.58}, "barrier_eV": {"r²SCAN+rVV10": 1.33, "rev-vdW-DF2": 1.29, "optB88-vdW": 1.24, "HSE06-D3(BJ)": 1.42, "ωB97M-V": 1.52, "spread": "0.28 eV (21%)"}, "top_eV": {"r²SCAN+rVV10": 0.94, "rev-vdW-DF2": 0.97, "optB88-vdW": 0.92, "HSE06-D3(BJ)": 1.04, "ωB97M-V": 1.13, "spread": "0.21 eV (22%)"}, "reaction_energy_with_the_by_product_in_the_gas_eV": {"r²SCAN+rVV10": 4.0, "rev-vdW-DF2": 4.14, "optB88-vdW": 4.1, "HSE06-D3(BJ)": 3.87, "ωB97M-V": 3.74, "spread": "0.40 eV (10%)"}, "the_same_with_the_product_settled_to_a_lower_form_which_the_rates_do_not_use_eV": {"r²SCAN+rVV10": 2.6, "rev-vdW-DF2": 2.95, "optB88-vdW": 2.92, "HSE06-D3(BJ)": 2.49, "ωB97M-V": 2.49, "spread": "0.46 eV (18%)"}, "desorption_barrier_of_the_by_product_eV": {"r²SCAN+rVV10": 4.0, "rev-vdW-DF2": 4.05, "optB88-vdW": 4.04, "HSE06-D3(BJ)": 3.75, "ωB97M-V": 3.51, "spread": "0.54 eV (14%)"}, "vibrations": "calculated", "log10_prefactor_per_second_at_250_C": 12.4, "notes_on_the_results": {"doubts": ["By r²SCAN+rVV10 at 250 °C its product mostly falls back, so its rate rests on the assumed further step, and would be higher if that is quicker.", "Another proposed path, which might be lower, came to nothing in DFT."]}}, "log10_rate_of_the_fastest_reaction_per_site_per_second": {"r²SCAN+rVV10": [-12.3, -11.9, -11.7], "rev-vdW-DF2": [-13.2, -12.7, -12.3], "optB88-vdW": [-12.9, -12.4, -12.1], "HSE06-D3(BJ)": [-13.6, -12.9, -12.5], "ωB97M-V": [-15.0, -14.1, -13.5], "spread": [2.7, 1.8]}, "other_reactions": [{"equation": "Ru(C₅H₅)* + H₂ → RuH(C₅H₅)* + H*, with that H on an atom that held the fragment", "r²SCAN+rVV10": {"top_eV": 0.51, "reaction_energy_eV": 0.4}, "notes_on_the_results": {"doubts": ["At 250 °C its product mostly falls back."]}}]}}, "comparison": {"about": "These are calculated steps on ideal slabs, and no forecast of whether or where a film grows, even where the methods agree. A rule that we built on such steps called 22 of 50 published cases of selective deposition rightly (44%), where always saying “no selectivity” gets 25. What follows comes from the same states as the rates above. The precursor's uptake is how often an empty site gains it for at least a second. Where the bound molecule stays that long, every collision is assumed to count, less any that a calculated saddle before that state turns back. Otherwise it's the collisions times the chance of its likeliest reaction that leaves its central atom there. It has a range where a product can fall back or carry that atom off, or where the whole molecule, if it ignored its neighbours, would fill most sites but leaves within a second, as the further step that uses that state up takes a second or no time. Where r²SCAN+rVV10 has a by-product leave within that second, its calculated exit is the further step, and gives no range.", "log10_of_the_precursor's_uptake_on_TiC(100)_over_that_on_SiO₂": {"r²SCAN+rVV10": ["5.7 to 10.5", 8.5, 6.4], "rev-vdW-DF2": ["5.2 to 9.5", 7.5, 4.9], "optB88-vdW": ["1.7 to 6.4", 5.4, "2.7 to 3.9"], "spread": [4.1, 3.1, 3.7]}, "at_250_C": "By r²SCAN+rVV10, on TiC(100) the precursor is taken up by reacting (RuCp₂ → C₁₀H₉Ru* + H*, by C–H scission), at about 10^-2 s⁻¹. On SiO₂ the precursor is taken up by reacting (O–H* + RuCp₂ → O–Ru(C₅H₅)* + CpH), at under 10^-10 s⁻¹. Its calculated uptake is at least tenfold faster on TiC(100) by all 3 methods."}, "run_times": {"about": "Measured hours of all the calculations that this pair draws on, most of which other records share. A card is a GPU.", "programs": ["dft", "dft", "PET-MAD-S 1.6.0", "simple-dftd3 1.7"], "r²SCAN+rVV10": {"core_hours": 940.82}, "rev-vdW-DF2": {"core_hours": 67.3}, "optB88-vdW": {"core_hours": 53.0}, "HSE06-D3(BJ)": {"core_hours": 29.04, "card_hours": 0.06}, "ωB97M-V": {"core_hours": 95.82, "card_hours": 0.15}, "searches, and other runs": {"core_hours": 219.31, "card_hours": 0.11}}}